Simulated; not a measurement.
{"formula": "Ti2Pd2AlSb", "space_group": "I-42d", "property": "point defect", "of": {"defect": "Te on Sb's site"}, "method": {"name": "HSE06 supercell at one k-point, with the atoms held where r²SCAN left them after a search in PBEsol, and corrected for its size", "program": "VASP 6.6.1, with our DFT code for the band gap and the permittivities, and pydefect 0.10.1 for the correction"}, "notes": ["Charges from +1 to −1 were calculated, in a supercell of 60 atoms whose images lie 11.4 Å apart. There, at one mean-value k-point, away from Γ, VASP relaxed ten defect structures with PBEsol, and then, with r²SCAN, the best at each charge that the defect held. A relaxation stops, often at its first step in the second functional, once it is predicted to gain under 4 meV more in the first or 8 meV in the second, and that gain is counted. One that runs out of steps may have up to 50 meV left. The size correction (after Kumagai and Oba) uses a static permittivity of 27 to 28 by axis.", "Only the nearest neighbours are listed, so longer bonds may be left out.", "A shallow level's depth isn't the hybrid's own, since the model takes its mass and permittivity from the study in r²SCAN.", "The remaining notes are on the crystal's structure and ground state.", "In an intermetallic compound, boride, carbide or silicide of a transition metal, the gap in r²SCAN can be too wide as well as too narrow."], "caution": "Some of these results are doubtful; see the notes after them.", "structure": {"cell": {"a": 6.075, "c": 12.145}, "sites": [["Ti", "8c", 0, 0, 0.2448], ["Pd", "8d", 0.2383, 0.25, 0.125], ["Al", "4a", 0, 0, 0], ["Sb", "4b", 0, 0, 0.5]], "relaxed_in": "r²SCAN", "starting_structure": "a calculated one from the Open Quantum Materials Database"}, "values": {"host_band_gap_eV": 0.86, "stable_charges": [1, 0], "further_charges_may_be_stable": true, "transition_levels": [{"charges": "+1/0", "above_valence_band_eV": 0.85, "below_conduction_band_eV": 0.02, "kind": "shallow donor"}]}, "ground_state": {"method": "r²SCAN", "program": "our DFT code", "energy_above_hull_meV_per_atom": 59, "magnetic_order": "none"}, "notes_on_the_results": {"notes": ["VASP then ran HSE06 on two of the defect's structures and on the perfect cell, with the atoms held. Those are the states that were stable in r²SCAN or might become so, and the hybrid hasn't tested any other charge. The valence-band top is the perfect cell's highest level, moved by r²SCAN's step from its k-point to the true top, and the gap of 0.9 eV is HSE06's by our DFT code. These values leave out spin–orbit coupling, which narrows the ground state's gap by 0.03 eV.", "As the Fermi level rises through the gap, the defect's charge goes from +1 to 0. (+1/0) is shallow: no deeper state of its electron was found, and a hydrogen-like model with a calculated band mass of 0.97 free-electron masses binds it by roughly 0.018 eV. No negative state was found to be stable in the gap.", "Counting from the valence-band top, the study from r²SCAN's energies, in the same gap, has (+1/0) shallow, about 0.018 eV from the conduction-band bottom by a hydrogen-like model.", "At a charge of +1, it has 4 Pd at 2.67 Å and 6 Ti at 3.06 to 3.12 Å, where Sb had 4 Pd at 2.67 Å and 6 Ti at 3.04 to 3.10 Å.", "In HSE06 some of the charge is in a band at a charge of 0, so that state is left out.", "This method can miss carriers that trap themselves on low-spin Co in its oxides, so it may miss one on Pd here, and a shallow level may in truth be deep. At a charge of −1 the extra electrons spread widely from each of the search's usual starting structures that settled in PBEsol, whose conduction band lies too low. So four distorted starting structures were relaxed again at a k-point where that band lies 0.13 eV higher. None gave a settled structure with those electrons localised in the gap. A DX centre isn't ruled out.", "These further numbers aren't settled. A state at a charge of 0 isn't counted, since some of the charge is in a band. If it is counted, then by HSE06's own states, at +1 and 0, (+1/0) lies 0.02 eV inside the conduction band. The energy of so spread an electron depends on the cell. At its one k-point, the perfect crystal's lowest empty level lies 0.23 eV above the conduction-band bottom, and the electron gains up to 0.12 eV by exchange with itself."], "on_the_method": {"known_error": "Twenty donors' levels were 0.13 eV from measured ones on average, but the eight deeper than 0.1 eV were 0.3 off and the worst 1.2."}}, "run_times": {"this_property": ["Our DFT code, r²SCAN single point (12 atoms, 75 k-points): 6 s on 4 vCPUs (AMD EPYC).", "Our DFT code, HSE06 single point with band energies (12 atoms, 75 k-points, bands at 2 k-points): 3.9 min on 16 vCPUs (Intel Xeon).", "Our DFT code, r²SCAN single point with band energies (12 atoms, 75 k-points, bands at 4 k-points): 15 s on 4 vCPUs (Intel Xeon).", "Our DFT code, r²SCAN DFPT Γ-point phonons, permittivity and Born charges with their ground state (12 atoms, 200 k-points, further k-points of its own for the field's response): 2.5 min on 16 vCPUs (Intel Xeon).", "pydefect, finite-size charge corrections, 10 runs: 2 s each on 4 vCPUs (AMD EPYC), summing to 20 s.", "Its runs, timed or not, include those on the perfect crystal, and the semilocal search for the defect's structures."]}}